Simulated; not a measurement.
{"formula": "Na3FeH7", "space_group": "P4_2/mnm", "property": "refractive index and optical absorption", "method": {"name": "r²SCAN by independent particles, moved to HSE06's gap, without excitons, local fields, phonons or spin–orbit coupling", "program": "dft"}, "notes": ["The onsets share the error of HSE06's gap. In our tests on eight compounds of Cr, Fe, Co or Ni without moments, HSE06's gap was always wider than the measured one, by 0.5 to 2.3 eV, about as much as it lay above plain r²SCAN's.", "Coordinates of k are in the reciprocal axes of the conventional cell.", "The remaining notes are on the crystal's structure and ground state.", "The gap in r²SCAN is typically 20 to 30% too narrow, by our tests."], "caution": "Some of these results are doubtful; see the notes after them.", "values": {"refractive_index_at_long_wavelengths": 1.73, "electronic_permittivity": 3.0, "refractive_index_at_589_nm": 1.77, "refractive_index_at_589_nm_by_polarisation": {"across c": 1.76, "along c": 1.78}, "birefringence_at_long_wavelengths": 0.027, "birefringence_at_589_nm": 0.027, "abbe_number": 31, "onset_of_direct_absorption_at_1_per_μm_eV": 4.66, "onset_above_band_gap_eV": 0.78, "onset_of_direct_absorption_at_10_per_μm_eV": 6.46, "direct_absorption_at_589_nm_per_μm": 0, "efficiency_of_an_ideal_solar_cell_0.5_μm_thick_by_direct_absorption_percent": 0.0}, "structure": {"cell": {"a": 9.223, "c": 5.059}, "sites": [["Na", "4f", 0.1155, 0.1155, 0], ["Na", "8i", 0.2001, 0.4664, 0], ["Fe", "4g", 0.2013, 0.7987, 0], ["H", "4g", 0.3182, 0.6818, 0], ["H", "8i", 0.0722, 0.6803, 0], ["H", "8j", 0.259, 0.259, 0.2206], ["H", "8j", 0.3907, 0.3907, 0.3087]], "relaxed_in": "r²SCAN", "starting_structure": "a calculated one from the Open Quantum Materials Database"}, "ground_state": {"method": "r²SCAN", "program": "dft", "energy_above_hull_meV_per_atom": 0, "magnetic_order": "none"}, "notes_on_the_results": {"notes": ["The shift to HSE06's gap, of 1.79 eV, is probably set by d or f levels. It would then be false for the other transitions, and this spectrum far from the real one.", "Every transition is moved up by 1.79 eV, which makes the least direct gap 3.89 eV, as in HSE06. That is also its band gap, to within 0.02 eV.", "The transition across r²SCAN's least direct gap, at a point near k = (0, 0, 0.31), is forbidden or nearly so: its Kane energy 2|p|²/m is under 0.01 eV. The first transition at that point whose mean Kane energy is 1 eV or more lies 3.07 eV higher.", "Direct absorption that is under 1 per μm, but can still matter in a thick piece, begins at the least direct gap of 3.89 eV.", "Some polarisation reaches 1 per μm at 4.05 eV, but from 4.37 to 4.64 eV none does, and only at 4.71 eV do they all. By axis, it is first reached at 4.05 eV across c and 4.71 eV along c. In between, the strongest absorption falls back to 0.78 per μm, at 4.56 eV.", "Up to 11 eV, the mean ε₂, smoothed by 0.1 eV, has peaks of 0.48 at 4.9 eV, 7.2 at 7.7 eV, 4.7 at 8.5 eV and 4.1 at 10.0 eV.", "A weaker band lies below the main absorption, and the onset at 1 per μm may be either's.", "If this gap lies between the filled and the empty d levels of Fe, HSE06 may overstate it, since in pyrite it sets such levels over 1 eV farther apart than GW does (Zhang and Jiang, 2021, Front. Chem. 9, 747972). The onsets would then be too high, and the index too low.", "The remaining notes are on the crystal's structure and ground state.", "Learned potentials relaxed some other structures of this formula and put them higher, and DFT didn't calculate them, so one may still be lower."], "on_the_method": {"known_error": "In our test on pyrite, in which so large a shift was set by d levels, this method put the edge of absorption over 1 eV too high."}}, "run_times": {"this_property": ["HSE06 single point with band energies (44 atoms, 45 k-points, bands at 6 k-points): 47 s on 16 vCPUs (Intel Xeon).", "r²SCAN single point with independent-particle optics (44 atoms, 54 k-points, 226 bands, k·p interpolation between the k-points): 3.0 min on 4 vCPUs (Intel Xeon).", "r²SCAN single point with independent-particle optics (44 atoms, 54 k-points, 1 k-point for the optics, 77 empty bands): 49 s on 4 vCPUs (Intel Xeon).", "Together these used 28 vCPU-minutes."]}}